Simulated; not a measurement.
{"formula": "C2H2KN5O2", "space_group": "P2_1/c", "property": "band gap under pressure", "method": {"name": "r²SCAN+rVV10, from cells of slightly less and more volume with the shape and atoms relaxed, at 0 K", "program": "dft", "known_error": "In our tests of r²SCAN on nine mostly stiff crystals without moments, the gap's dE/d ln V was on average 1.0 eV from the measured one and its dE/dP 7 meV per GPa, though a soft crystal's error per GPa can be many times that."}, "notes": ["The remaining notes are on the crystal's structure and ground state.", "The gap in r²SCAN+rVV10 is typically 20 to 30% too narrow, by our tests."], "structure": {"cell": {"a": 7.431, "b": 4.899, "c": 16.551, "beta": 108.48}, "sites": [["K", "4e", 0.2436, 0.0874, 0.2487], ["C", "4e", 0.2247, 0.0479, 0.5439], ["C", "4e", 0.394, 0.6808, 0.5777], ["O", "4e", 0.0504, 0.5291, 0.4153], ["O", "4e", 0.1578, 0.5961, 0.3084], ["N", "4e", 0.164, 0.6407, 0.3844], ["N", "4e", 0.2704, 0.0183, 0.6267], ["N", "4e", 0.2996, 0.6864, 0.9266], ["N", "4e", 0.2991, 0.6602, 0.0104], ["N", "4e", 0.3782, 0.7163, 0.1482], ["H", "4e", 0.1418, 0.2114, 0.5062], ["H", "4e", 0.4697, 0.4966, 0.5724]], "relaxed_in": "r²SCAN+rVV10", "starting_structure": "a measured one from the Crystallography Open Database"}, "values": {"gap_slope_with_pressure_meV_per_GPa": -65.2, "gap_slope_with_log_volume_eV": 1.11, "least_direct_gap_slope_with_log_volume_eV": 1.06, "hydrostatic_bulk_modulus_GPa": 17.1}, "ground_state": {"method": "r²SCAN+rVV10", "program": "dft", "energy_above_hull_meV_per_atom": 560, "band_gap_eV": 4.25, "magnetic_order": "none"}, "notes_on_the_results": {"notes": ["With 2% less and more volume (steps of 0.02 in ln V), and the shape and atoms relaxed, the pressure changes by +0.35 and −0.33 GPa, which is a bulk modulus of 17.1 GPa. Each 1% of volume changes a by 1.09%, b by −0.16% and c by 0.24%, and the angles too.", "The r²SCAN+rVV10 gap changes by −26 meV when squeezed and by +19 meV when stretched, so dE/d ln V is 1.11 eV and dE/dP is −65.2 meV per GPa.", "The least direct gap changes by −23 meV when squeezed and by +19 meV when stretched, so its dE/d ln V is 1.06 eV and its dE/dP is −61.9 meV per GPa.", "The remaining notes are on the crystal's structure and ground state.", "Its volume ends 6% smaller and its cell's a ends 7% shorter than in the measured structure from which it began."]}, "run_times": {"this_property": ["r²SCAN+rVV10 relaxation in a fixed cell, 9 runs (48 atoms, 70 k-points): from 28 s (4 steps) to 82 s (11 steps) on 16 vCPUs (AMD EPYC), summing to 7.4 min.", "r²SCAN+rVV10 single point with band energies, 3 runs (48 atoms, 18 k-points): from 14 s to 38 s (both of those: bands at 38 k-points) on 16 vCPUs, summing to 87 s.", "Together these used 2.4 vCPU-hours."]}}